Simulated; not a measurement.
{"formula": "LiTlCo2F8", "space_group": "Cmmm", "property": "effective masses", "method": {"name": "r²SCAN+U without spin–orbit coupling or phonons, as the bare bands' conductivity masses, averaged over each edge's carriers at 300 K", "program": "The DFT code and BoltzTraP2 26.3.1"}, "notes": ["A carrier's mass is the harmonic mean over directions.", "The distance to the next band is the least at one k-point, among the states within 0.1 eV of the edge.", "The masses are averaged over magnetic domains.", "The moments are held in their order, which a real crystal may have lost at 300 K. Another order, even of nearly the same energy, can halve or double a heavy mass.", "Values are capped at 50 mₑ. A heavier mass is only rough, and the interpolation's noise can make it far too light.", "These masses can depend strongly on the U, and with the same U two codes differed by a quarter in one of our tests. Real carriers in such a crystal may hop as small polarons, which are left out.", "The remaining notes are on the crystal's structure and ground state.", "In our tests on five chlorides and bromides, the gap in r²SCAN with a U was up to 1.5 eV too narrow. We have tested no fluoride, whose gap may be several eV too narrow.", "r²SCAN+U can choose the wrong magnetic order, or give one to a crystal that really has none."], "caution": "Some of these results are doubtful; see the notes after them.", "values": {"electron_mass_mₑ": 0.76, "electron_masses_by_direction_mₑ": {"along b": 0.69, "along c": 0.76, "along a": 0.86}, "electron_density_of_states_mass_mₑ": 0.74, "effective_density_of_conduction_states_at_300_K_per_cm3": 1.6e+19, "distance_to_the_next_conduction_band_of_its_spin_eV": 0.95, "hole_mass_mₑ": 44, "hole_masses_by_direction_mₑ": {"along a": 33, "along c": 44, "along b": "over 50"}, "hole_density_of_states_mass_mₑ": 16, "effective_density_of_valence_states_at_300_K_per_cm3": 1.6e+21, "distance_to_the_next_valence_band_of_its_spin_eV": 0.01}, "structure": {"cell": {"a": 6.794, "b": 6.873, "c": 6.396}, "sites": [["Li", "2a", 0, 0, 0], ["Tl", "2d", 0, 0, 0.5], ["Co", "4l", 0, 0.5, 0.2339], ["F", "4i", 0, 0.3046, 0], ["F", "4j", 0, 0.3197, 0.5], ["F", "8o", 0.2015, 0, 0.2398]], "relaxed_in": "r²SCAN+U (U = 2.3 eV on Co)", "starting_structure": "a calculated one from the Alexandria database"}, "ground_state": {"method": "r²SCAN+U", "program": "dft", "energy_above_hull_meV_per_atom": 41, "magnetic_order": "antiferromagnetic"}, "notes_on_the_results": {"notes": ["Holes: 33.4 mₑ along a, 43.8 along c and 62 along b, with a harmonic mean of 43.6. Their density-of-states mass, with all bands and valleys, is 15.6 mₑ. At the edge's own wavevector, the next band of its spin lies 0.15 eV lower. Among the states within 0.1 eV of the edge, that vertical distance falls to about 0.01 eV.", "The magnetic cell is twice as large as the crystal's primitive cell. That folds the bands, so the next band can be the same one, brought from another wavevector."], "on_the_method": {"known_error": "We have no test on magnets or on bands as narrow as its holes', whose masses depend strongly on the functional and the U, and whose real carriers often hop as small polarons."}}, "run_times": {"this_property": ["r²SCAN+U single point with band energies, 5 runs (24 atoms, 128 k-points, spin-polarised): from 25 s (bands at 119 k-points) to 1.9 min (bands at 320 k-points) on 16 vCPUs, summing to 5.2 min.", "BoltzTraP2, band interpolation and Boltzmann transport (24 atoms, 10 bands, 256 irreducible k-points): 6 s on 4 vCPUs (AMD EPYC).", "Together these used 84 vCPU-minutes."]}}